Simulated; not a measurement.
{"formula": "Li2CdGeO4", "space_group": "Pmn2_1", "property": "Pockels effect", "method": {"name": "r²SCAN perturbation theory for χ⁽²⁾, the Raman tensors, the Born charges and the vibrations at Γ, in a clamped cell at 0 K and at low optical frequency", "program": "The DFT code, with our own scripts for combining those by Veithen, Gonze and Ghosez's formula", "known_error": "In our tests on ten bulk crystals with gaps over 1.5 eV in r²SCAN, a main entry was typically 16% from the measured one and 0.6 to 1.3 times it, but three or four times off against films of AlN and GaN, and other entries were rougher."}, "notes": ["r is in Voigt's notation, with x, y and z along a, b and c. Symmetry gives the entries that aren't listed, and all change sign in the inverted crystal.", "Each largest value is over all polarisations of the light and directions of the field. The field's sense, which isn't given, is the one that makes r positive, and its parts' signs follow that.", "A field E changes the refractive index n by −n³rE/2.", "The remaining notes are on the crystal's structure and ground state.", "The gap in r²SCAN is typically 20 to 30% too narrow, by our tests."], "structure": {"cell": {"a": 6.656, "b": 5.436, "c": 5.13}, "sites": [["Li", "4b", 0.25, 0.1705, 0], ["Cd", "2a", 0, 0.6834, 0.0039], ["Ge", "2a", 0, 0.3143, 0.4935], ["O", "2a", 0, 0.2957, 0.1507], ["O", "2a", 0, 0.6315, 0.5733], ["O", "4b", 0.2124, 0.1649, 0.6222]], "relaxed_in": "r²SCAN", "starting_structure": "a measured one from the Crystallography Open Database"}, "values": {"largest_r_pm_per_V": 1.59, "largest_n3r_pm_per_V": 9.68, "largest_n3r_over_the_permittivity_along_the_field_pm_per_V": 1.25, "of_the_largest_r": {"light_polarised": "along c", "field": "along c", "electrons_part_pm_per_V": 0.61, "ions_part_pm_per_V": 0.98, "clamped_permittivity_along_the_field": 7.73, "vibrations_that_give_most": [{"frequency_cm-1": 398, "part_pm_per_V": 0.69, "kinetic_energy": "84% on O and 13% on Li"}, {"frequency_cm-1": 709, "part_pm_per_V": 0.54, "kinetic_energy": "86% on O and 14% on Ge"}, {"frequency_cm-1": 464, "part_pm_per_V": 0.36, "kinetic_energy": "60% on Li and 38% on O"}]}, "r_pm_per_V": {"r33": -1.59, "r23": 0.98, "r13": 0.64, "r42": 0.48, "r51": 0.15}, "electrons_parts_pm_per_V": {"r33": -0.61, "r23": 0.15, "r13": -0.05, "r42": 0.14, "r51": -0.06}, "ions_parts_pm_per_V": {"r33": -0.98, "r23": 0.83, "r13": 0.7, "r42": 0.34, "r51": 0.21}, "refractive_indices_for_light_polarised": {"along a": 1.845, "along b": 1.77, "along c": 1.826}}, "ground_state": {"method": "r²SCAN", "program": "dft", "energy_above_hull_meV_per_atom": 0, "magnetic_order": "none"}, "notes_on_the_results": {"notes": ["The electrons' response keeps r²SCAN's own gap, which is about 3.2 eV on its k-mesh, though a mesh can miss the band edges. The cell is clamped, as above its acoustic resonances, so the part that a piezoelectric strain adds is left out.", "The product n³r is largest for about the same light and field as r.", "The ratio of n³r to the clamped permittivity along the field is largest for about the same light and field as r."]}, "run_times": {"this_property": ["r²SCAN DFPT Raman tensors and χ⁽²⁾ with their ground state (16 atoms, 3×3×3 k-mesh, 100-point k-mesh for the density and further k-points of its own for the field's response): 2.6 min on 16 vCPUs (Intel Xeon).", "r²SCAN DFPT Γ-point phonons, permittivity and Born charges with their ground state (16 atoms, 54 k-points, further k-points of its own for the field's response): 3.8 min on 4 vCPUs (Intel Xeon Platinum 8124M).", "Together these used 57 vCPU-minutes."]}}